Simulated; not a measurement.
{"formula": "MgCoGe", "space_group": "P4/nmm", "property": "surface energy and work function", "of": {"face": "(1 0 0)", "termination": "MgCoGe, with MgCoGe at 1.93 Å beneath it as cut"}, "method": {"name": "r²SCAN on a slab", "program": "dft", "known_error": "In our r²SCAN tests on four faces of Fe and Ni, work functions were 0.25 to 1.0 eV too low, and Fe's mean surface energy matched measurement; other magnets' are untested."}, "notes": ["The slab was started in the crystal's magnetic order, and no other was tried at the face.", "The surface stress is rough: in our test on one face of a metal, it went from 0.8 to 1.9 N/m with the mesh and the thickness.", "The moments are sizes, for each element's outermost atoms, however deep those lie. Each is within a sphere whose radius is about 0.4 of its atom's shortest bond, so a change in that bond at the face changes the value by that alone.", "The cut breaks 17.0 Mg–Ge (2.79 Å), 8.5 Co–Co (2.73 Å), 8.5 Co–Ge (2.37 Å) and 8.5 Mg–Co (2.74 Å) bonds per nm², for the two new faces together.", "The slab is bare and stoichiometric. A learned potential (PET-OMat) chose its cut and starting positions, from which r²SCAN relaxed it. A reconstruction may have been missed, and no other thickness was tried."], "caution": "The crystal's structure or ground state is in some doubt; see the notes after the results.", "structure": {"origin_choice": 2, "cell": {"a": 3.858, "c": 6.112}, "sites": [["Mg", "2c", 0.25, 0.25, 0.3182], ["Co", "2a", 0.75, 0.25, 0], ["Ge", "2c", 0.25, 0.25, 0.7757]], "relaxed_in": "r²SCAN", "starting_structure": "a calculated one from the Materials Project", "slab": {"atoms": 18, "thickness_A": 11.6, "surface_cell": {"a": 3.86, "b": 6.11, "gamma": 90.0}}}, "values": {"surface_energy_J_per_m2": 1.39, "work_function_eV": 4.32, "tensile_surface_stress_averaged_over_directions_N_per_m": 1.4, "outer_atoms_move_out_from_slab_middle_A": {"Mg": 0.1, "Co": -0.1, "Ge": 0.16}, "moment_within_spheres_of_topmost_atoms_μB": {"Co": 1.33}, "their_moment_within_spheres_in_the_crystal_μB": {"Co": 0.36}}, "ground_state": {"method": "r²SCAN", "program": "dft", "energy_above_hull_meV_per_atom": 0, "magnetic_order": "antiferromagnetic", "kind_of_order_is_decided_in_this_method": false}, "notes_on_the_results": {"notes": ["The remaining notes are on the crystal's structure and ground state.", "An estimate puts this formula's other structure higher. It rests on a stored DFT result in the DFT code's r²SCAN+rVV10, shifted by a fit to the scale of the DFT code's r²SCAN. Only the shift depends on a structure that a learned potential relaxed.", "The magnetic order is undecided, since the lowest states are too close to rank with confidence. DFT often gives a metal weak moments that the real one lacks, so this one's may not be real."]}, "run_times": {"this_property": ["The learned potential PET-OMat, first guess at the structure, which DFT may not use (6 atoms): 9 s on 4 vCPUs (Intel Xeon).", "The learned potential PET-OMat, screening and relaxations of candidate slabs, 3 runs (at most 96 atoms): from 30 s (1 face) to 84 s (12 faces) on 16 vCPUs, summing to 2.5 min.", "r²SCAN relaxation in a fixed cell, 3 runs (spin-polarised, cell with vacuum): from 21 s (12 atoms, 100 k-points, 4 steps) to 2.7 min (24 atoms, 50 k-points, 6 steps) on 16 vCPUs (AMD EPYC), summing to 4.6 min.", "r²SCAN single point, 6 runs (spin-polarised): from 19 s (12 atoms, 196 k-points, cell with vacuum) to 4.2 min (24 atoms, 112 k-points, cell with vacuum) on 16 vCPUs, summing to 7.8 min.", "Together these used 4.0 vCPU-hours.", "These runs were for 3 cuts of its faces together."]}}